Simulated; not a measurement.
{"formula": "EuPd2P2", "space_group": "I4/mmm", "property": "surface energy and work function", "of": {"face": "(0 0 1)", "terminations": ["P, with Eu at 1.10 Å beneath it as cut", "2 Pd, with P at 1.35 Å beneath it as cut"]}, "method": {"name": "r²SCAN on a slab", "program": "dft", "known_error": "In our r²SCAN tests on four faces of Fe and Ni, work functions were 0.25 to 1.0 eV too low, and Fe's mean surface energy matched measurement; other magnets' are untested."}, "notes": ["The slab was started in the crystal's magnetic order, and no other was tried at the face.", "The surface stress is rough: in our test on one face of a metal, it went from 0.8 to 1.9 N/m with the mesh and the thickness.", "The moments are sizes, for each element's outermost atoms, however deep those lie. Each is within a sphere whose radius is about 0.4 of its atom's shortest bond, so a change in that bond at the face changes the value by that alone.", "The cut breaks 22.9 Eu–Pd (3.22 Å) and 22.9 Pd–P (2.49 Å) bonds per nm², for the two new faces together.", "The slab's two sides differ, so its energy and stress are their means, and any pair of numbers is in the order of the terminations.", "The slab is bare and stoichiometric. A learned potential (PET-OMat) chose its cut and starting positions, from which r²SCAN relaxed it, with its middle held. A reconstruction may have been missed, and no other thickness was tried.", "The remaining notes are on the crystal's structure and ground state.", "r²SCAN puts Eu's filled 4f levels too high, which narrows the gap of a compound of divalent Eu or closes it, and its volume can be 5% too small.", "r²SCAN can choose the wrong magnetic order in a metal."], "caution": "The crystal's structure or ground state is in some doubt; see the notes after the results.", "structure": {"cell": {"a": 4.176, "c": 9.816}, "sites": [["Eu", "2a", 0, 0, 0], ["Pd", "4d", 0, 0.5, 0.25], ["P", "4e", 0, 0, 0.3876]], "relaxed_in": "r²SCAN", "starting_structure": "a calculated one from the Materials Project", "slab": {"atoms": 30, "thickness_A": 14.7, "surface_cell": {"a": 4.18, "b": 8.35, "gamma": 90.0}}}, "values": {"mean_surface_energy_J_per_m2": 1.01, "work_function_eV": [4.19, 4.25], "mean_tensile_surface_stress_averaged_over_directions_N_per_m": 1.0, "outer_atoms_move_out_from_slab_middle_A": [{"P": -0.12}, {"Pd": -0.22}], "moment_within_spheres_of_topmost_atoms_μB": [{"Eu": 6.72}, {"Eu": 6.68}], "their_moment_within_spheres_in_the_crystal_μB": [{"Eu": 6.72}, {"Eu": 6.72}]}, "ground_state": {"method": "r²SCAN", "program": "dft", "energy_above_hull_meV_per_atom": 0, "magnetic_order": "antiferromagnetic"}, "notes_on_the_results": {"notes": ["Another cut of this face gives 1.05 J/m², as the mean of its two sides.", "The remaining notes are on the crystal's structure and ground state.", "Learned potentials relaxed some other structures of this formula and put them higher, and DFT didn't calculate them, so one may still be lower."]}, "run_times": {"this_property": ["The learned potential PET-OMat, first guess at the structure, which DFT may not use (10 atoms): 10 s on 4 vCPUs (AMD EPYC).", "The learned potential PET-OMat, screening and relaxations of candidate slabs, 3 runs (at most 96 atoms): from 43 s (1 face) to 2.9 min (12 faces) on 16 vCPUs (AMD EPYC), summing to 4.5 min.", "r²SCAN relaxation in a fixed cell, 5 runs (spin-polarised, cell with vacuum): from 64 s (30 atoms, 45 k-points, 4 steps) to 4.2 min (60 atoms, 25 k-points, 5 steps) on 16 vCPUs (AMD EPYC), summing to 12 min.", "r²SCAN single point, 10 runs (spin-polarised): from 58 s (10 atoms, 1,274 k-points) to 9.8 min (60 atoms, 49 k-points, cell with vacuum) on 16 vCPUs (AMD EPYC), summing to 26 min.", "Together these used 11 vCPU-hours.", "These runs were for 5 cuts of its faces together."]}}